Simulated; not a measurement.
{"title": "A matched pair for the selective deposition of HfO₂: Hf(MeCp)₂Me₂, with SiMe₂(NMe₂)₂ as the inhibitor, on Cu(111) and on SiO₂", "precursor": "Hf(MeCp)₂Me₂ [dimethylbis(methylcyclopentadienyl)hafnium]", "inhibitor": "SiMe₂(NMe₂)₂ [bis(dimethylamino)dimethylsilane]", "co-reactant": "H₂O [water]", "series": ["Selective deposition: each precursor, after SiMe₂(NMe₂)₂ [bis(dimethylamino)dimethylsilane], on two surfaces. The first is bare Cu(111), and the second is amorphous SiO₂ with 4.1 OH per nm²", "Selective deposition: Hf(MeCp)₂Me₂ [dimethylbis(methylcyclopentadienyl)hafnium], after each inhibitor, on two surfaces. The first is bare Cu(111), and the second is amorphous SiO₂ with 4.1 OH per nm²"], "method": "Plane-wave PAW DFT, on periodic slabs. Learned potentials quenched any glass and proposed the poses and paths, and r²SCAN+rVV10 refined the lowest, so it gives the structures, bond lengths and charges. The other functionals' energies are single points on those structures, with hybrids only where the slab has a gap. A lower pose or path may exist, and only a few sorts of first reaction were searched. On a layer those were up to three sorts at what is left of the surface, and one attack on the inhibitor.", "known_errors": "Such calculations failed our test of whether they predict a measured selectivity. A kinetic rule, which we fixed beforehand, turned their energies into a call of growth on one surface, on the other, or with no selectivity. It was right for 22 of 50 published cases (44%), where always saying “no selectivity” is right for 25. Of the 25 selective cases it got 6 and had 3 backwards, and it called 9 of the other 25 selective. Where all the functionals agreed it was right for 19 of 38. On 24 further cases it got 11, as does that same guess. This tests the slabs, the energies and that rule together, and says nothing of any one energy's accuracy. The simpler comparisons of rates that are given here weren't tested themselves, and neither they nor the methods' agreement should be read as a forecast of whether or where a film grows. Each surface is one small, ideal patch, which is taken to stay as it is. A rate is that of the most reactive site that was found, however scarce, so a face with few such sites can seem as reactive as one with many. Steps, grain boundaries, dirt, later reactions, the precursor's decomposition in the gas and the growth of nuclei are left out, so a ratio of first steps' rates isn't a film's selectivity. This method's transition states missed our check against measurements: r²SCAN+rVV10 put 18 of 19, mostly of small molecules on silicon and metals, lower against the gas than experiments do, and was off by 0.38 eV on average (76% of their mean size, or 3.7 decades in a rate at 250 °C), and rev-vdW-DF2 by 0.30 eV (59%). A second check judged r²SCAN+rVV10's mean errors by pass marks that we fixed beforehand. Its measurements are mostly of small molecules, and its desorptions mostly of weakly bound ones, near 200 K. The 55 free-energy barriers to desorption from metals were 22% off, mostly too high, which passes, but is no better than guessing one value for all (rev-vdW-DF2 was 30% off, mostly too low, and misses). Without Au and Ag r²SCAN+rVV10's error is 32%, which would miss. The 31 on bare oxides and graphite were 18% off, which passes (rev-vdW-DF2 was 29% off, and misses). The 20 prefactors of desorption were 1.5 decades off, mostly too high, which only just passes, but is no better than guessing one value for all. The 16 free-energy barriers to a first reaction on metals were 26% off, mostly too low, which misses (rev-vdW-DF2 was 26% off, mostly too low, and misses). The 14 free-energy barriers to a layer's decomposition on metals were 51% off, mostly too high, which misses, and is no better than guessing one value for all (rev-vdW-DF2 was 50% off, and misses). The worst was four times too high, in a perfect layer that left its fragments no free site, and 3 more layers gave no value. The 10 chances that a precursor reacts at a collision were 4.2 decades off, too high in 8, which misses, and is no better than guessing one value for all (rev-vdW-DF2 was 4.0 decades off, too high in 8, and misses). About half of those references are our estimates from the dose that saturates a face, whereas the calculation is for its best site. The 12 chances that H₂ or CH₄ reacts at a collision with a metal were 1.6 decades off, too high in 12, which passes (rev-vdW-DF2 was 1.0 decades off, too high in 10, and passes). The 43 full layers' densities were 27% off, which misses. On metals the outcome was right for 42 of 43 molecules that react on heating, and 18 of 27 that leave whole, which misses. Another 5 of its slowest cases hadn't ended. No rate was checked for a precursor of Mo, Ru or Hf, on a native oxide, or for any precursor on a layer. The SiO₂ slab isn't in its lowest form. The values here count from the slab as it was prepared, unless they say otherwise.", "definitions": "Energies are electronic ones, in eV, with no zero-point term. A binding energy, a top and a reaction energy count from the surface and the molecule apart, and are negative where they lie lower. A reaction's top is its highest saddle, or what stands in for one, and its products may lie higher still. Its barrier is that top above the whole molecule's bound state, as it's given. No barrier was searched between that state and the gas or a path's start, so the desorption barrier is taken as the binding's size. A reaction's values are those of the site where its path was followed, and its product may lie lower at another. A table of the fastest reaction's rates takes each method's own fastest at each temperature. But on a layer each reaction's way in from the gas was followed too, and gives the top where it's the harder step. A layer's loss counts from the intact layer, with any co-reactant apart. It's that of one of the better-held molecules, so a weaker one may go sooner, and the last ones later. A method that has no value for it is given r²SCAN+rVV10's in the fates. Those and the uptakes are a freshly dosed layer's, before any co-reactant. A star marks what is bound to the surface, and ·H a molecule or ligand that has taken up a hydrogen.", "rates": {"about": "Rates are by transition-state theory, from each named method's energies on r²SCAN+rVV10's structures, with a value for each temperature. The spread is the range of the methods' logarithms. rev-vdW-DF2 and optB88-vdW are close kin, so their agreement shows little. Gases are ideal, with their translation, rigid rotation, symmetry number and spin. Calculated vibrations are r²SCAN+rVV10's harmonic ones, of the whole molecule and of the surface's light atoms that it engages. A small imaginary one counts as real, and any under 50 cm⁻¹ is raised to that. Estimated vibrations come from a rule of ours, which turns a gas's rigid motions into soft vibrations and is fitted to calculated ones, so their prefactors are only typical ones. On 919 calculated states, most of them outside that fit, it misses the free energy's thermal part by 12% on average (about 13-fold in a rate at 280 °C), and by far more with bulky ligands, so it's shifted to match a like calculated state where there is one. For a bulky precursor that is bonded or reacting on an insulator's layer, that shift instead comes from fits of ours to how tightly its structure is held, made on about 4,000 calculated states. With each face left out in turn, they miss those states' thermal part by 5% on average (about threefold in a rate at 250 °C). They're less sure in the most crowded states, and at a top that is no saddle. Every site is taken to cover 0.2 nm², to match the calculated one, to ignore its neighbours and to trap each molecule that strikes it while it's empty. Desorption follows from that by detailed balance. “At once” marks a constant over kT/h, about 10¹³ s⁻¹, where this theory fails and no spread is given. A reaction's rate is how fast an unreacted site is converted for good, if that were its only reaction. A product can fall back until its by-product leaves, or until a further step uses it up, which is assumed to take a second. Only the time that a site spends unreacted is counted, so a rate can exceed that step's. A layer's group that leaves as a molecule counts as lost only once it's in the gas. An H atom that splits off an arriving molecule on a metal is assumed not to return. The rate includes the wait for a molecule, so it can't exceed the collisions, and methods that all reach that limit may still differ on the barrier. Tunnelling, other conformers and a weakly bound molecule's free gliding are left out, so the spread isn't the whole error. These are single steps on an ideal face, and not rates of growth.", "celsius": [150, 250, 350], "pressures_Pa": {"precursor": 10, "inhibitor": 100, "co-reactant": 100}}, "surfaces": {"Cu(111)": {"is": "bare Cu(111)", "work_function_eV": {"r²SCAN+rVV10": 4.94}}, "SiO₂": {"is": "amorphous SiO₂ with 4.1 OH per nm²", "note": "This is one patch of 1.5 nm² of one glass, whose sites differ from each other and from other patches'. It has strained small rings, and hollows about 5 Å deep.", "slab's_band_edges_from_the_vacuum_eV": {"r²SCAN+rVV10": {"highest_filled": -8.15, "lowest_empty": -1.93}, "HSE06-D3(BJ)": {"highest_filled": -9.09, "lowest_empty": -1.75}}}}, "precursor_on_the_clean_surfaces": {"Cu(111)": {"cell": "1.48 nm², 108 atoms before the gas, 3×3 k-points and 510 eV", "whole_molecule": {"shortest_distances_Å": {"its H to the face's Cu": 2.05}, "bader_charge_of_the_bound_molecule_e": 0.04, "binding_energy_eV": {"r²SCAN+rVV10": -1.14, "rev-vdW-DF2": -0.84, "optB88-vdW": -1.02, "spread": "0.30 eV (26%)"}, "vibrations": "calculated", "desorption": {"log10_prefactor_per_second_at_250_C": 17.0, "log10_rate_constant_per_second": {"r²SCAN+rVV10": [4.0, 6.5, 8.2], "rev-vdW-DF2": [7.6, 9.4, 10.6], "optB88-vdW": [5.4, 7.7, 9.1], "spread": [3.6, 2.9, 2.4]}}}, "fastest_reaction_by_r²SCAN+rVV10_at_250_C": {"equation": "Hf(MeCp)₂Me₂ → C₁₄H₁₉Hf* + H*, by C–H scission", "doubts": ["Some of these results are doubtful; see the notes after them."], "sort": "scission of one of its C–H bonds", "lengths_at_its_top_Å": {"C–H, parting": 1.65}, "bader_charge_of_the_gas's_atoms_at_its_end_e": -0.73, "reaction_energy_eV": {"r²SCAN+rVV10": -0.95, "rev-vdW-DF2": -0.36, "optB88-vdW": -0.43, "spread": "0.59 eV (62%)"}, "vibrations": "calculated", "log10_prefactor_per_second_at_250_C": 12.7, "notes_on_the_results": {"doubts": ["By r²SCAN+rVV10 at 250 °C its H could return within a second, so its rate holds only if that H is carried off.", "Its reaction energy is that of a lower form of the product, to which no way was calculated."]}}, "other_reactions": [{"equation": "Hf(MeCp)₂Me₂ → Hf(MeCp)₂Me* + Me*", "r²SCAN+rVV10": {"reaction_energy_eV": -1.13}, "notes_on_the_results": {"doubts": ["At 250 °C its product mostly falls back."]}}, {"equation": "Hf(MeCp)₂Me₂ → Hf(MeCp)Me₂* + MeCp*", "doubts": ["Some of these results are doubtful; see the notes after them."], "r²SCAN+rVV10": {"reaction_energy_eV": -1.25}, "notes_on_the_results": {"doubts": ["Its saddle is very loose, or another motion's.", "Its reaction energy is that of a lower form of the product, to which no way was calculated."]}}]}}, "inhibitor_on_the_clean_surfaces": {"Cu(111)": {"cell": "0.88 nm², 64 atoms before the gas, 4×4 k-points and 510 eV", "whole_molecule": {"shortest_distances_Å": {"its N to the face's Cu": 2.35}, "its_most_stretched_bond": "Si–N, by 3%", "bader_charge_of_the_bound_molecule_e": 0.01, "binding_energy_eV": {"r²SCAN+rVV10": -1.16, "rev-vdW-DF2": -0.77, "optB88-vdW": -0.94, "spread": "0.39 eV (34%)"}, "vibrations": "calculated", "desorption": {"log10_prefactor_per_second_at_250_C": 19.7, "log10_rate_constant_per_second": {"r²SCAN+rVV10": [6.9, 9.4, 11.0], "rev-vdW-DF2": [11.5, "at once", "at once"], "optB88-vdW": [9.5, 11.5, 12.8], "spread": [4.6, null, null]}}}, "fastest_reaction_by_r²SCAN+rVV10_at_250_C": {"equation": "SiMe₂(NMe₂)₂ → C₆H₁₇N₂Si* + H*, by C–H scission", "doubts": ["Some of these results are doubtful; see the notes after them."], "sort": "scission of one of its C–H bonds", "lengths_at_its_top_Å": {"C–H, parting": 1.96}, "bader_charge_of_the_gas's_atoms_at_its_end_e": -0.38, "barrier_eV": {"r²SCAN+rVV10": 1.09, "rev-vdW-DF2": 0.92, "optB88-vdW": 0.98, "spread": "0.17 eV (16%)"}, "top_eV": {"r²SCAN+rVV10": -0.06, "rev-vdW-DF2": 0.15, "optB88-vdW": 0.04, "spread": "0.21 eV"}, "reaction_energy_eV": {"r²SCAN+rVV10": -0.47, "rev-vdW-DF2": -0.07, "optB88-vdW": -0.18, "spread": "0.40 eV (85%)"}, "vibrations": "calculated", "log10_prefactor_per_second_at_250_C": 14.9, "notes_on_the_results": {"doubts": ["By r²SCAN+rVV10 at 250 °C its H could return within a second, so its rate holds only if that H is carried off.", "Its reaction energy is that of a lower form of the product, to which no way was calculated."]}}, "log10_rate_of_the_fastest_reaction_per_site_per_second": {"r²SCAN+rVV10": [1.8, 1.5, 1.3], "rev-vdW-DF2": [-0.7, -0.6, -0.5], "optB88-vdW": [0.6, 0.5, 0.4], "spread": [2.5, 2.1, 1.8]}, "other_reactions": [{"equation": "SiMe₂(NMe₂)₂ → SiMe₂(NMe₂)* + NMe₂*", "doubts": ["Some of these results are doubtful; see the notes after them."], "r²SCAN+rVV10": {"reaction_energy_eV": -0.65}, "notes_on_the_results": {"doubts": ["At 250 °C its product mostly falls back.", "Another proposed path, which might be lower, came to nothing in DFT.", "On its path the molecule comes near its periodic image, so the values include that contact.", "Its reaction energy is that of a lower form of the product, to which no way was calculated."]}}]}, "SiO₂": {"cell": "1.45 nm², 101 atoms before the gas, 1×1 k-points and 540 eV", "whole_molecule": {"shortest_distances_Å": {"its N to the face's H": 1.6}, "bader_charge_of_the_bound_molecule_e": 0.17, "binding_energy_eV": {"r²SCAN+rVV10": -1.3, "rev-vdW-DF2": -1.23, "optB88-vdW": -1.45, "HSE06-D3(BJ)": -1.28, "ωB97M-V": -1.21, "spread": "0.24 eV (18%)"}, "vibrations": "calculated", "desorption": {"log10_prefactor_per_second_at_250_C": 20.2, "log10_rate_constant_per_second": {"r²SCAN+rVV10": [5.7, 8.5, 10.3], "rev-vdW-DF2": [6.5, 9.1, 10.9], "optB88-vdW": [3.9, 7.0, 9.1], "HSE06-D3(BJ)": [5.9, 8.6, 10.4], "ωB97M-V": [6.7, 9.3, 11.0], "spread": [2.8, 2.3, 1.9]}}}, "fastest_reaction_by_r²SCAN+rVV10_at_250_C": {"equation": "O–H* + SiMe₂(NMe₂)₂ → O–SiMe₂(NMe₂)* + HNMe₂", "sort": "exchange of its NMe₂ with the face's O–H", "lengths_at_its_top_Å": {"O–H, parting": 1.95, "H–N, forming": 1.02, "Si–O, forming": 2.2}, "barrier_eV": {"r²SCAN+rVV10": 0.5, "rev-vdW-DF2": 0.55, "optB88-vdW": 0.45, "HSE06-D3(BJ)": 0.6, "ωB97M-V": 0.35, "spread": "0.25 eV (50%)"}, "top_eV": {"r²SCAN+rVV10": -0.8, "rev-vdW-DF2": -0.68, "optB88-vdW": -0.99, "HSE06-D3(BJ)": -0.69, "ωB97M-V": -0.86, "spread": "0.31 eV (39%)"}, "desorption_barrier_of_the_by_product_eV": {"r²SCAN+rVV10": 0.41, "rev-vdW-DF2": 0.37, "optB88-vdW": 0.54, "HSE06-D3(BJ)": 0.41, "ωB97M-V": 0.45, "spread": "0.17 eV (41%)"}, "vibrations": "calculated", "log10_prefactor_per_second_at_250_C": 11.3}, "log10_rate_of_the_fastest_reaction_per_site_per_second": {"r²SCAN+rVV10": [3.6, 2.3, 1.4], "rev-vdW-DF2": [2.3, 1.2, 0.4], "optB88-vdW": [4.6, 4.1, 2.9], "HSE06-D3(BJ)": [2.3, 1.2, 0.4], "ωB97M-V": [4.4, 2.9, 1.8], "spread": [2.3, 2.9, 2.5]}}}, "inhibitor_layers": {"Cu(111)": {"form": "a layer of SiC₆H₁₇N₂ from SiMe₂(NMe₂)₂, held by C–Cu bonds (SiMe₂(NMe₂)₂ → SiC₆H₁₇N₂* + ½ H₂)", "molecules_in_the_cell": 3, "molecules_per_nm2": 2.0, "height_Å": 6.1, "bonds_to_the_face": {"C–Cu": {"for_each_molecule": 1.7, "mean_Å": 2.16}, "N–Cu": {"for_each_molecule": 0.7, "mean_Å": 2.19}}, "share_of_the_face_hidden_from_above": 0.95, "widest_opening_from_above_Å": 1.1, "widest_opening_with_one_missing_Å": 5.5, "energy_of_adding_the_first_eV": {"r²SCAN+rVV10": -0.42, "rev-vdW-DF2": 0.03, "optB88-vdW": -0.05, "spread": "0.45 eV (107%)"}, "notes_on_the_results": {"doubts": ["By r²SCAN+rVV10 this form wouldn't be taken up in 100 s at 100 Pa and then stay for a second, between 100 and 300 °C, so the layer may not form.", "At 200 °C, with the inhibitor at 100 Pa and what it gives off at 0.1 Pa, this layer's free energy is about 1.4 eV a cell above that of the clean face, by r²SCAN+rVV10 and a lone molecule's thermal terms. So it would fill only with more of the inhibitor, or less of that gas."]}}, "SiO₂": {"form": "a layer of SiC₄H₁₂N from SiMe₂(NMe₂)₂, held by Si–O bonds, in place of some of the face's H (SiMe₂(NMe₂)₂ + H* → SiC₄H₁₂N* + C₂H₇N)", "molecules_in_the_cell": 3, "molecules_per_nm2": 2.1, "height_Å": 3.8, "bonds_to_the_face": {"Si–O": {"for_each_molecule": 1.0, "mean_Å": 1.68}}, "share_of_the_face_hidden_from_above": 0.74, "widest_opening_from_above_Å": 4.0, "widest_opening_with_one_missing_Å": 6.1, "face's_protons_left_in_the_cell": {"O–H": 3}, "energy_of_adding_the_first_eV": {"r²SCAN+rVV10": -1.47, "rev-vdW-DF2": -1.4, "optB88-vdW": -1.56, "HSE06-D3(BJ)": -1.49, "ωB97M-V": -1.41, "spread": "0.16 eV (11%)"}, "loss_by_heat": {"equation": "C₄H₁₂NOSi* + H* → C₄H₁₃NOSi", "doubts": ["Some of these results are doubtful; see the notes after them."], "top_eV": {"r²SCAN+rVV10": 2.06, "rev-vdW-DF2": 1.89, "optB88-vdW": 1.96, "HSE06-D3(BJ)": 2.03, "ωB97M-V": 2.03, "spread": "0.17 eV (8%)"}, "reaction_energy_with_the_by_product_in_the_gas_eV": {"r²SCAN+rVV10": 2.52, "rev-vdW-DF2": 2.26, "optB88-vdW": 2.59, "HSE06-D3(BJ)": 2.54, "ωB97M-V": 2.56, "spread": "0.33 eV (13%)"}, "vibrations": "calculated", "log10_rate_per_molecule_per_second": {"r²SCAN+rVV10": [-11.2, -6.6, -3.4], "rev-vdW-DF2": [-9.2, -4.9, -2.0], "optB88-vdW": [-10.5, -5.7, -2.6], "HSE06-D3(BJ)": [-10.9, -6.3, -3.2], "ωB97M-V": [-10.9, -6.3, -3.2], "spread": [2.0, 1.7, 1.4]}, "notes_on_the_results": {"doubts": ["Another proposed path, which might be lower, came to nothing in DFT.", "A path with a saddle 0.22 eV lower was passed over, for its poorer product or its other stages.", "The layer is crowded, in that its weakest molecule gains 0.5 eV less than a lone one in r²SCAN+rVV10. Any one molecule's loss can relieve that, so a fast loss may only thin the layer."]}}, "loss_by_H₂O": {"equation": "C₄H₁₂NSi* + H₂O → C₄H₁₃NOSi + H*", "doubts": ["Some of these results are doubtful; see the notes after them."], "top_eV": {"r²SCAN+rVV10": 0.93, "rev-vdW-DF2": 0.92, "optB88-vdW": 0.92, "HSE06-D3(BJ)": 1.05, "ωB97M-V": 1.04, "spread": "0.13 eV (14%)"}, "reaction_energy_with_the_by_product_in_the_gas_eV": {"r²SCAN+rVV10": 0.35, "rev-vdW-DF2": 0.25, "optB88-vdW": 0.52, "HSE06-D3(BJ)": 0.47, "ωB97M-V": 0.52, "spread": "0.27 eV (77%)"}, "vibrations": "calculated", "log10_rate_per_molecule_per_second": {"r²SCAN+rVV10": [-10.5, -8.3, -6.8], "rev-vdW-DF2": [-10.3, -8.2, -6.7], "optB88-vdW": [-10.3, -8.2, -6.7], "HSE06-D3(BJ)": [-11.8, -9.4, -7.7], "ωB97M-V": [-11.7, -9.3, -7.7], "spread": [1.5, 1.2, 1.0]}, "notes_on_the_results": {"doubts": ["The layer is crowded, in that its weakest molecule gains 0.5 eV less than a lone one in r²SCAN+rVV10. Any one molecule's loss can relieve that, so a fast loss may only thin the layer."]}}}}, "precursor_on_a_full_layer": {"Cu(111)": "It wasn't calculated, since this layer isn't shown to stay at any of these temperatures, by any of the methods.", "SiO₂": {"cell": "1.45 nm², with 152 atoms in the slab and its layer, 1×1 k-points and a cutoff of 540 eV", "not_searched": ["The clean face's reaction O–H* + Hf(MeCp)₂Me₂ → O–Hf(MeCp)Me₂* + MeCpH wasn't searched here."], "whole_molecule": {"shortest_distances_Å": {"its C to an inhibitor's H": 2.47}, "height_of_its_Hf_above_the_undisturbed_layer's_highest_heavy_atom_Å": 1.7, "bader_charge_of_the_bound_molecule_e": 0.0, "binding_energy_eV": {"r²SCAN+rVV10": -0.88, "rev-vdW-DF2": -0.82, "optB88-vdW": -1.21, "HSE06-D3(BJ)": -0.97, "ωB97M-V": -1.01, "spread": "0.39 eV (44%)"}, "vibrations": "estimated", "desorption": {"log10_prefactor_per_second_at_250_C": 18.4, "log10_rate_constant_per_second": {"r²SCAN+rVV10": [9.2, 11.0, 12.2], "rev-vdW-DF2": [9.9, 11.5, 12.6], "optB88-vdW": [5.2, 7.8, 9.4], "HSE06-D3(BJ)": [8.2, 10.2, 11.5], "ωB97M-V": [7.7, 9.7, 11.1], "spread": [4.7, 3.7, 3.2]}}}, "fastest_reaction_by_r²SCAN+rVV10_at_250_C": {"equation": "O–H* + Hf(MeCp)₂Me₂ → O–Hf(MeCp)₂Me* + CH₄", "sort": "exchange of its Me with the face's O–H", "lengths_at_its_top_Å": {"O–H, parting": 1.13, "Hf–C, parting": 2.48, "H–C, forming": 1.44, "Hf–O, forming": 2.62}, "barrier_eV": {"r²SCAN+rVV10": 1.52, "rev-vdW-DF2": 1.71, "optB88-vdW": 1.69, "HSE06-D3(BJ)": 1.77, "ωB97M-V": 1.5, "spread": "0.27 eV (18%)"}, "top_eV": {"r²SCAN+rVV10": 0.65, "rev-vdW-DF2": 0.89, "optB88-vdW": 0.48, "HSE06-D3(BJ)": 0.81, "ωB97M-V": 0.49, "spread": "0.41 eV (63%)"}, "desorption_barrier_of_the_by_product_eV": "The products lie under 0.1 eV higher apart than where the path ended, which may be a strained state.", "vibrations": "calculated and estimated", "log10_prefactor_per_second_at_250_C": 11.5}, "log10_rate_of_the_fastest_reaction_per_site_per_second": {"r²SCAN+rVV10": [-11.6, -10.0, -8.9], "rev-vdW-DF2": [-14.5, -12.3, -10.8], "optB88-vdW": [-9.6, -8.3, -7.5], "HSE06-D3(BJ)": [-13.5, -11.5, -10.2], "ωB97M-V": [-9.8, -8.5, -7.6], "spread": [4.9, 4.0, 3.3]}}}, "precursor_on_a_layer_with_one_molecule_missing": {"Cu(111)": "It wasn't calculated, since this layer isn't shown to stay at any of these temperatures, by any of the methods.", "SiO₂": {"cell": "1.45 nm², with 135 atoms in the slab and its layer, 1×1 k-points and a cutoff of 540 eV", "not_searched": ["The clean face's reaction O–H* + Hf(MeCp)₂Me₂ → O–Hf(MeCp)Me₂* + MeCpH wasn't searched here."], "whole_molecule": {"shortest_distances_Å": {"its H to the face's O": 2.4}, "height_of_its_Hf_above_the_undisturbed_layer's_highest_heavy_atom_Å": 0.4, "bader_charge_of_the_bound_molecule_e": 0.0, "binding_energy_eV": {"r²SCAN+rVV10": -0.87, "rev-vdW-DF2": -0.8, "optB88-vdW": -1.23, "HSE06-D3(BJ)": -1.02, "ωB97M-V": -1.05, "spread": "0.43 eV (49%)"}, "vibrations": "estimated", "desorption": {"log10_prefactor_per_second_at_250_C": 18.4, "log10_rate_constant_per_second": {"r²SCAN+rVV10": [9.3, 11.0, 12.2], "rev-vdW-DF2": [10.2, 11.8, 12.8], "optB88-vdW": [5.0, 7.6, 9.3], "HSE06-D3(BJ)": [7.5, 9.6, 11.0], "ωB97M-V": [7.2, 9.4, 10.8], "spread": [5.2, 4.2, 3.5]}}}, "fastest_reaction_by_r²SCAN+rVV10_at_250_C": {"equation": "O–H* + Hf(MeCp)₂Me₂ → O–Hf(MeCp)₂Me* + CH₄", "sort": "exchange of its Me with the face's O–H", "lengths_at_its_top_Å": {"O–H, parting": 1.1, "Hf–C, parting": 2.45, "H–C, forming": 1.5, "Hf–O, forming": 2.58}, "barrier_eV": {"r²SCAN+rVV10": 0.85, "rev-vdW-DF2": 0.9, "optB88-vdW": 0.9, "HSE06-D3(BJ)": 0.92, "ωB97M-V": 0.92, "spread": "0.07 eV (8%)"}, "reaction_energy_with_the_by_product_in_the_gas_eV": {"r²SCAN+rVV10": -2.08, "rev-vdW-DF2": -1.95, "optB88-vdW": -2.37, "HSE06-D3(BJ)": -2.2, "ωB97M-V": -2.28, "spread": "0.42 eV (20%)"}, "desorption_barrier_of_the_by_product_eV": "The products lie under 0.1 eV higher apart than where the path ended, which may be a strained state.", "vibrations": "calculated and estimated", "log10_prefactor_per_second_at_250_C": 11.9, "notes_on_the_results": {"doubts": ["The search met a form of the layer that lies 0.30 eV below the one that it was given, and its energies count from that."]}}, "log10_rate_of_the_fastest_reaction_per_site_per_second": {"r²SCAN+rVV10": [-3.0, -3.0, -2.9], "rev-vdW-DF2": [-4.5, -4.1, -3.9], "optB88-vdW": [0.6, 0.0, -0.4], "HSE06-D3(BJ)": [-2.1, -2.2, -2.2], "ωB97M-V": [-1.8, -2.0, -2.1], "spread": [5.1, 4.1, 3.5]}, "notes_on_the_results": {"doubts": ["The search met a form of the layer that lies 0.30 eV below the one that it was given, and its energies count from that."]}}}, "comparison": {"about": "These are calculated steps on ideal slabs, and no forecast of whether or where a film grows, even where the methods agree. A rule that we built on such steps called 22 of 50 published cases of selective deposition rightly (44%), where always saying “no selectivity” gets 25. What follows comes from the same states as the rates above. The precursor's uptake is how often an empty site gains it for at least a second. Where the bound molecule stays that long, every collision is assumed to count, less any that a calculated saddle before that state turns back. Otherwise it's the collisions times the chance of its likeliest reaction that leaves its central atom there. It has a range where a product can fall back or carry that atom off, or where the whole molecule, if it ignored its neighbours, would fill most sites but leaves within a second, as the further step that uses that state up takes a second or no time. Where r²SCAN+rVV10 has a by-product leave within that second, its calculated exit is the further step, and gives no range. By our own criterion the inhibitor stays where a lone molecule takes the layer's form within 100 s at 100 Pa, and then can't return to the gas within a second. A form that loses an H to a metal, or an acidic one to a bare metallic nitride's N or a metal's adsorbed O (whose hop to the metal is assumed), stays instead unless it's over 0.2 eV uphill in free energy, with that H adsorbed or gone as H₂ at 0.1 Pa, and always where we lack the H's energy. The layer is then taken to be complete, unless heat removes one of its molecules, or takes one over the top of a scission on a metal (other than a β hydrogen's), within a second, which may only thin it, and the precursor then has no rate. Nor has it where a form that wouldn't last crosses such a top, or loses one of two fragments other than H, sooner than it returns to the gas. Otherwise, where no form stays the surface is taken to be clean, though a few molecules may still break there, and where only another form does, whose layer wasn't calculated, the precursor has no rate. A layer is full by our own cut-off on what a further molecule gains, and a missing molecule's site is as it was before the inhibitor came. Further bonds, cross-links and reactions of a molecule's leftover ligands are left out, and only a few sorts of loss were searched. A form that has given off a by-product is assumed not to return, though on a hydroxylated oxide it might, by taking a neighbouring OH's proton.", "the_inhibitor's_fate": {"Cu(111)": {"r²SCAN+rVV10": ["has no known fate (its layer's energies and a lone molecule's disagree)", "doesn't stay", "doesn't stay"], "rev-vdW-DF2": ["doesn't stay", "doesn't stay", "doesn't stay"], "optB88-vdW": ["doesn't stay", "doesn't stay", "doesn't stay"]}, "SiO₂": {"r²SCAN+rVV10": ["stays", "stays", "stays"], "rev-vdW-DF2": ["stays", "stays", "stays"], "optB88-vdW": ["stays", "stays", "stays"], "HSE06-D3(BJ)": ["stays", "stays", "stays"], "ωB97M-V": ["stays", "stays", "stays"]}}, "log10_of_the_precursor's_uptake_on_Cu(111)_over_that_on_SiO₂": {"without the inhibitor": {"r²SCAN+rVV10": ["-3.9 to 0.7", "-2.9 to -0.4", "-2.1 to -0.4"], "rev-vdW-DF2": ["-8.3 to -5.1", "-6.4 to -4.2", "-5.0 to -3.5"], "optB88-vdW": ["-9.1 to -5.6", "-8.1 to -5.7", "-7.1 to -5.3"], "spread": [6.3, 5.3, 5.0]}}, "at_250_C": {"the inhibitor": "By r²SCAN+rVV10, on Cu(111) the inhibitor doesn't stay, and on SiO₂ it stays. On SiO₂ one more molecule would still lower the free energy, by up to 0.5 eV, so a real layer may be denser, and may block better. On SiO₂ each of its molecules keeps a reactive group on its Si, whose further reactions are left out.", "without the inhibitor": "By r²SCAN+rVV10, on Cu(111) the precursor is taken up by reacting (Hf(MeCp)₂Me₂ → C₁₄H₁₉Hf* + H*, by C–H scission), at about 10^0 s⁻¹, or at about 10^2 s⁻¹ if the product of another path (Hf(MeCp)₂Me₂ → Hf(MeCp)₂Me* + Me*), which can fall back, is used up at once. On Cu(111) that holds only if the H that it loses doesn't return. On SiO₂ the precursor is taken up by reacting (O–H* + Hf(MeCp)₂Me₂ → O–Hf(MeCp)₂Me* + CH₄), at about 10^2 s⁻¹. Its calculated uptake is left undecided between the two by r²SCAN+rVV10, but at least tenfold faster on SiO₂ by rev-vdW-DF2 and optB88-vdW."}}, "run_times": {"about": "Measured hours of all the calculations that this pair draws on, most of which other records share. A card is a GPU.", "programs": ["dft", "dft", "PET-MAD-S 1.6.0", "dft-python", "simple-dftd3 1.7"], "r²SCAN+rVV10": {"core_hours": 2772.18, "card_hours": 0.21}, "rev-vdW-DF2": {"core_hours": 168.93}, "optB88-vdW": {"core_hours": 167.13}, "HSE06-D3(BJ)": {"core_hours": 49.68, "card_hours": 0.12}, "ωB97M-V": {"core_hours": 160.03, "card_hours": 0.23}, "searches, and other runs": {"core_hours": 711.3, "card_hours": 0.2}}}